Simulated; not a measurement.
{"formula": "MgF2", "space_group": "P4_2/mnm", "property": "point defect", "of": {"defect": "Al on Mg's site"}, "method": {"name": "r²SCAN supercell at one k-point, searched from several starting structures in PBEsol, corrected for its size, and set against HSE06's band edges", "program": "VASP 6.6.1, with our DFT code for the band edges and the permittivity, and pydefect 0.10.1 for the correction", "known_error": "Twenty donors' levels were 0.15 eV from measured ones on average, but the seven deeper than 0.1 eV were 0.4 off and the worst 1.4; formation energies were 0.5 eV off for Schottky and Frenkel pairs, nearly all in halides, and a like calculation of neutral oxygen vacancies was 0.8 eV off."}, "notes": ["Charges from +1 to −1 were calculated, in a supercell of 78 atoms whose images lie 9.7 Å apart. There, at one mean-value k-point, away from Γ, VASP relaxed eleven defect structures with PBEsol, and then, with r²SCAN, the best at each charge that the defect held. A relaxation stops, often at its first step in the second functional, once it is predicted to gain under 4 meV more in the first or 8 meV in the second, and that gain is counted. One that runs out of steps may have up to 50 meV left. The size correction (after Kumagai and Oba) uses a static permittivity of 4.6 to 5.4 by axis.", "The remaining notes are on the crystal's structure and ground state.", "The gap of a halide in r²SCAN is typically 25 to 35% too narrow, by our tests."], "caution": "Some of these results are doubtful; see the notes after them.", "structure": {"cell": {"a": 4.622, "c": 3.046}, "sites": [["Mg", "2a", 0, 0, 0], ["F", "4f", 0.303, 0.303, 0]], "relaxed_in": "r²SCAN", "starting_structure": "a calculated one from the Materials Project"}, "values": {"host_band_gap_eV": 9.47, "stable_charges": [1, 0], "further_charges_may_be_stable": true, "transition_levels": [{"charges": "+1/0", "above_valence_band_eV": null, "below_conduction_band_eV": null}], "formation_energy_with_fermi_level_at_valence_band_top_eV": {"+1": -6.17, "0": null, "-1": 12.31}, "formation_energy_with_fermi_level_in_mid_gap_eV": -1.43, "growth_for_these_energies": {"favours_the_defect": "most", "chemical_potentials_from_elements_at_0_K_eV": {"Al": 0.0, "Mg": -1.19}, "in_equilibrium_with": ["elemental Al", "solid AlF₃ from the Materials Project"]}, "unpaired_electrons": {"+1": 0, "0": 1}}, "ground_state": {"method": "r²SCAN", "program": "our DFT code", "energy_above_hull_meV_per_atom": 0, "magnetic_order": "none"}, "notes_on_the_results": {"notes": ["Aligned by the mean electrostatic potential, HSE06's valence-band top lies 1.12 eV below r²SCAN's, and its conduction-band bottom 0.31 eV above r²SCAN's, whose gap is 8.04 eV with the supercell's settings. Unless it is said below, a deep level stays put while those edges move, so its depth changes by that edge's shift.", "It isn't known whether the defect can turn negative.", "At a charge of +1, it has 6 F at 1.84 Å, where Mg had 6 F at 1.99 Å. At a charge of 0 the defect has the localised electron. 46% of its orbital is on one Al, with 44% in all on six F nearby. The Al's 6 bonds to F, of 1.84 Å, lengthen by between 0.16 and 0.26 Å.", "At a charge of −1 it or the atoms near it can rearrange, but the best such structure that was found misses being stable by 0.55 eV where it comes nearest: it has 5 F at 2.14 to 2.33 Å, where Mg had 6 F at 1.99 Å (of which 1 F is now 2.61 Å away), and lies 0.3 Å off the site, and one F atom has moved 0.8 Å away from the defect's site.", "The following capture's numbers are only for information, and aren't settled, since the energy of one of its two charges isn't. At a charge of 0 the defect can capture a hole from the valence-band top, which frees 8.45 eV. The atoms then move, by 2.6 amu^½ Å in mass-weighted distance, and give 2.71 eV to phonons, so the emission peaks at 5.74 eV. Of that relaxation, 0.68 eV is the correction for the cell's size, mostly for the ions' polarisation beyond it. The motion and its forces are only those within the cell. By the forces that set off that motion, the phonons' mean energy is 54 meV, and so the Huang–Rhys factor is 51. That makes the band 0.90 eV wide at half its height in the cold, and 1.02 eV at 300 K. The two states' parabolas cross 3.0 eV up, which is the classical barrier to capture without light. Any error in HSE06's gap passes into these energies.", "At a charge of 0 the electron is loosely trapped. In our tests such ones came out up to 1.1 eV deeper than in HSE06, so that charge's energy and levels aren't settled.", "These numbers aren't settled, and are only for information. With the Fermi level at the valence-band top, the formation energy came out at 2.28 eV at a charge of 0. A localised carrier's energy is from an orbital of the distorted cell without it, and moves with its band edge from r²SCAN to HSE06. Counted from the valence-band top, the runs put the level (+1/0) at 8.45 eV.", "F₂ is taken as no richer than at 1000 K and 1 bar, and all else is at 0 K. With the Fermi level less than 6.17 eV above the valence-band top its energy is below zero, so it would form until it had pushed the Fermi level back.", "Only the nearest neighbours are listed, so longer bonds may be left out. HSE06 often makes so wide a gap too narrow, by a few tenths of an eV or, in the widest, by over 2 eV, so levels may lie further from one edge or both than is given, and one just inside the true gap may be missed. The edges' error also passes into the formation energies of charged states, and of those with a shallow or localised carrier.", "The remaining notes are on the crystal's structure and ground state.", "The crystal's relaxation began in space group Pnnm with 6 atoms in the primitive cell, and ended within 0.03 Å of the higher symmetry of space group P4_2/mnm."]}, "run_times": {"this_property": ["Our DFT code, r²SCAN single point (6 atoms, 128 k-points): 4 s on 4 vCPUs (AMD EPYC).", "Our DFT code, HSE06 single point with band energies (6 atoms, 108 k-points, bands at 2 k-points): 10 s on 16 vCPUs (AMD EPYC).", "Our DFT code, r²SCAN single point with band energies (6 atoms, 490 k-points, bands at 4 k-points): 8 s on 4 vCPUs (AMD EPYC).", "Our DFT code, r²SCAN DFPT Γ-point phonons, permittivity and Born charges with their ground state (6 atoms, 128 k-points, further k-points of its own for the field's response): 13 s on 4 vCPUs (AMD EPYC).", "pydefect, finite-size charge corrections, 14 runs: 2 to 3 s each on 4 vCPUs (AMD EPYC), summing to 33 s.", "Its runs, timed or not, include those on the perfect crystal, and any on an element, but not those behind its hull of competing phases."]}}